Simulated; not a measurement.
{"series": "Ag adatoms on Ti(0001), under strain", "what_changes": "the biaxial strain", "about": "These values are gathered from the members' own records, and the series may have further members that aren't given here. A pair of members is compared in the methods that have both. The methods disagree on it if two put it in opposite orders, each by more than any stated margin, and it's otherwise too close to tell if one is within that margin. Signs are counted likewise. A percentage is null where the mean size is within the margin. Agreement between methods doesn't show that they're right.", "quantities": [{"quantity": "barrier for hopping, in the easiest direction, in eV", "methods_and_checks": [{"for": ["3% of biaxial compression", "1.5% of biaxial compression", "1.5% of biaxial tension", "3% of biaxial tension"], "about": "Plane-wave PAW in the DFT code. Sites and paths were searched on a learned potential that was corrected to each member's first method, and were converged in every semilocal one, while any hybrid's values are single points. A barrier for hopping is the highest saddle on the lowest route that was found from the adatom's lowest site to a copy of it, less that site's energy. On flat faces, mostly of metals, r²SCAN+rVV10's barriers have a median error of 26% against 87 measurements, which misses our mark of 20%. No strained, capped, alloyed or partly covered metal was among them."}, {"for": ["no strain"], "about": "Plane-wave PAW in the DFT code. Sites and paths were searched on a learned potential that was corrected to each member's first method, and were converged in every semilocal one, while any hybrid's values are single points. A barrier for hopping is the highest saddle on the lowest route that was found from the adatom's lowest site to a copy of it, less that site's energy. On flat faces, mostly of metals, r²SCAN+rVV10's barriers have a median error of 26% against 87 measurements, which misses our mark of 20%."}], "members": [{"member": "3% of biaxial compression", "note": "Its own record lists a doubt.", "r²SCAN+rVV10": 0.007, "RPBE": 0.005}, {"member": "1.5% of biaxial compression", "note": "Its own record lists a doubt.", "PBEsol": 0.037, "r²SCAN+rVV10": 0.026, "RPBE": 0.022}, {"member": "no strain", "note": "Its own record lists a doubt.", "PBEsol": 0.044, "r²SCAN+rVV10": 0.04, "RPBE": 0.033}, {"member": "1.5% of biaxial tension", "PBEsol": 0.047, "r²SCAN+rVV10": 0.05, "RPBE": 0.039}, {"member": "3% of biaxial tension", "PBEsol": 0.053, "r²SCAN+rVV10": 0.057, "RPBE": 0.043}], "agreement": {"margin": 0.02, "all methods": {"on_each_member's_sign": {"agree": 4, "disagree": 0, "too_close_to_tell": 1}, "on_each_pair's_order": {"agree": 3, "disagree": 0, "too_close_to_tell": 7}}, "RPBE against r²SCAN+rVV10": {"on_each_member's_sign": {"agree": 4, "disagree": 0, "too_close_to_tell": 1}, "on_each_pair's_order": {"agree": 4, "disagree": 0, "too_close_to_tell": 6}, "mean_difference": -0.0076, "mean_absolute_difference_as_percent_of_the_mean_size": 21.1, "mean_absolute_difference_in_changes_between_members_as_percent_of_their_mean_size": 25.0}, "PBEsol against r²SCAN+rVV10": {"on_each_member's_sign": {"agree": 4, "disagree": 0}, "on_each_pair's_order": {"agree": 0, "disagree": 0, "too_close_to_tell": 6}, "mean_difference": 0.002, "mean_absolute_difference_as_percent_of_the_mean_size": 12.7, "mean_absolute_difference_in_changes_between_members_as_percent_of_their_mean_size": null}}}, {"quantity": "adsorption energy, in eV", "methods_and_checks": ["Plane-wave PAW in the DFT code. Sites and paths were searched on a learned potential that was corrected to each member's first method, and were converged in every semilocal one, while any hybrid's values are single points. An adsorption energy is from the clean slab and the free atom, and is negative where the atom binds. Against 26 measured adsorption energies of metal atoms, nearly all on metals, r²SCAN+rVV10's median error is 26% (0.53 eV; always guessing the measured median gives 15%), and it binds too strongly in 21. That misses our mark of 10%."], "members": [{"member": "3% of biaxial compression", "note": "Its own record lists a doubt.", "PBEsol": -3.386, "r²SCAN+rVV10": -3.074, "RPBE": -2.438}, {"member": "1.5% of biaxial compression", "note": "Its own record lists a doubt.", "PBEsol": -3.316, "r²SCAN+rVV10": -3.04, "RPBE": -2.424}, {"member": "no strain", "note": "Its own record lists a doubt.", "PBEsol": -3.282, "r²SCAN+rVV10": -3.019, "RPBE": -2.405}, {"member": "1.5% of biaxial tension", "PBEsol": -3.263, "r²SCAN+rVV10": -3.007, "RPBE": -2.389}, {"member": "3% of biaxial tension", "PBEsol": -3.242, "r²SCAN+rVV10": -2.997, "RPBE": -2.377}], "agreement": {"margin": 0.02, "all methods": {"on_each_member's_sign": {"agree": 5, "disagree": 0}, "on_each_pair's_order": {"agree": 6, "disagree": 0, "too_close_to_tell": 4}}, "r²SCAN+rVV10 against PBEsol": {"on_each_member's_sign": {"agree": 5, "disagree": 0}, "on_each_pair's_order": {"agree": 8, "disagree": 0, "too_close_to_tell": 2}, "mean_difference": 0.27, "mean_absolute_difference_as_percent_of_the_mean_size": 8.2, "mean_absolute_difference_in_changes_between_members_as_percent_of_their_mean_size": 45.2}, "RPBE against PBEsol": {"on_each_member's_sign": {"agree": 5, "disagree": 0}, "on_each_pair's_order": {"agree": 6, "disagree": 0, "too_close_to_tell": 4}, "mean_difference": 0.891, "mean_absolute_difference_as_percent_of_the_mean_size": 27.0, "mean_absolute_difference_in_changes_between_members_as_percent_of_their_mean_size": 54.0}}}]}